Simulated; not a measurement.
{"formula": "Y2Cu2O5", "space_group": "Pnma", "property": "orbital make-up of the electronic states", "method": {"name": "r²SCAN, with Löwdin's projections of the states", "program": "our DFT code", "known_error": "In our tests on 61 crystals, our DFT code and VASP agreed within 0.05 eV on a centre and 1 point on a share nine times in ten, but another choice of orbitals often changes a share by 10 to 60% of itself, and typically moves a centre by 0.1 eV, or by 0.3 for an early metal's d and 0.7 for a metal's p."}, "notes": ["Our DFT code projects the states on free atoms' orbitals, made orthogonal by Löwdin's method, and our own script averages over energy, so counts and shares are approximate.", "A shell's centre is the mean energy of the middle 80% of its filled states, over all its element's atoms, and its marks are the means around their 10% and 90% points. Its count includes its share of the bonds, so a formally empty shell has one too.", "What a shell has below the lowest energy that is counted, as in the 2s bands of N, O and F, is left out, so its count can be short.", "Energies are from the valence-band top, and states are counted down to −12 eV. A shell may have gaps between its marks, so its centre is a mean and needn't be a level. Weight in a distant band can pull a mark far out, and the centre too.", "The shares of the highest filled and the lowest empty state are means over any states that are degenerate with them. Those within 0.3 eV can differ, since a flatter band nearby can outweigh that state.", "The rest of the states lies in shells that aren't named, such as most elements' outer s, or in no orbital, as between the atoms. Most metals' empty p shells aren't projected on, so their neighbours' counts and shares take in part of that weight.", "The d shell of Y is wide enough to take in part of the neighbours' states, so its weight in the filled states can be too high.", "The remaining notes are on the crystal's structure and ground state.", "A real form can lie above another if it is made at high pressure or temperature. DFT can also misrank two forms, as r²SCAN puts rutile above anatase, and hcp Co above bcc.", "r²SCAN can choose the wrong magnetic order, or give one to a crystal that really has none."], "caution": "The crystal's structure or ground state is in some doubt; see the notes after the results.", "structure": {"cell": {"a": 6.199, "b": 11.182, "c": 7.133}, "sites": [["Y", "8d", 0.2483, 0.0223, 0.1201], ["Cu", "4c", 0.4095, 0.25, 0.8811], ["Cu", "4c", 0.4301, 0.25, 0.352], ["O", "4c", 0.2509, 0.25, 0.1175], ["O", "8d", 0.0684, 0.5874, 0.3568], ["O", "8d", 0.0982, 0.588, 0.8882]], "relaxed_in": "r²SCAN", "starting_structure": "a measured one from the Crystallography Open Database"}, "values": {"filled_shells": {"Y 4d": {"electrons_per_atom": 1.2, "centre_eV": -3.46, "lower_mark_eV": -5.2, "upper_mark_eV": -1.4}, "Cu 3d": {"electrons_per_atom": 9.2, "centre_eV": -2.34, "lower_mark_eV": -4.7, "upper_mark_eV": -0.8}, "O 2p": {"electrons_per_atom": 5.0, "centre_eV": -3.05, "lower_mark_eV": -5.1, "upper_mark_eV": -0.9}}, "shares_within_0.3_eV_of_the_valence_band_top_percent": {"O 2p": 51, "Cu 3d": 42, "Y 4d": 2, "the rest": 6}, "shares_within_0.3_eV_of_the_conduction_band_bottom_percent": {"Cu 3d": 51, "O 2p": 38, "Y 4d": 2, "the rest": 9}, "shares_of_the_highest_filled_state_percent": {"O 2p": 55, "Cu 3d": 39, "Y 4d": 1, "the rest": 5}, "shares_of_the_lowest_empty_state_percent": {"Cu 3d": 50, "O 2p": 37, "Y 4d": 3, "the rest": 10}}, "ground_state": {"method": "r²SCAN", "program": "our DFT code", "energy_above_hull_meV_per_atom": 47, "magnetic_order": "antiferromagnetic"}, "notes_on_the_results": {"notes": ["The remaining notes are on the crystal's structure and ground state.", "Another structure of this formula, a measured one (COD 1539599) in space group Pna2_1, lies 16 meV per atom below the crystal.", "Without a U, the gap in r²SCAN of a compound with moments on an open d shell can be several times too narrow."]}, "run_times": {"this_property": ["Our DFT code, r²SCAN single point with density of states (72 atoms, 45 k-points, 225-point k-mesh for the density of states, spin-polarised): 17 min on 16 vCPUs (Intel Xeon)."]}}